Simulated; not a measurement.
{"step": "SiICH2CHCH2* → CH2CHCH2* + SiI*", "face": "NiSi₂(111)", "about": "Part of a network of reactions for the thermal atomic layer deposition of NiSi2 on itself. The slab was cut from the crystal at rev-vdW-DF2's lattice (a = 5.437 Å), and is 10.9 Å thick, with its lowest 50% of atoms held and Si outermost. In rev-vdW-DF2 it had the lowest surface energy of 18 endings of 9 low-index faces that aren't polar, each in its smallest cell, at chemical potentials midway between those of the film's equilibria with its two neighbouring solids. In rev-vdW-DF2's tests of this slab with Cl, CO and an adatom, a finer k-mesh than the energies' moved an energy of adsorption by up to 0.02 eV (2.5%), a wider cell (where the site was the same) by 0.009 eV (1.1%), and more held layers by 0.01 eV (1.2%), where the percentages are of those energies' mean size.", "method": "Plane-wave PAW DFT in our DFT code. rev-vdW-DF2 made the structures and vibrations, from starts that learned potentials proposed, and r²SCAN+rVV10, optB88-vdW and RPBE are single points on those structures. optB88-vdW is close kin to rev-vdW-DF2, so their agreement shows little, and RPBE has no dispersion, so it binds large fragments too weakly. A star marks what is adsorbed. Each fragment is alone in its cell on a clean face, where a film that grows is crowded and rough. Energies are electronic, with no zero-point energy unless they say so. The slab is Ni36Si72, with its lowest 54 atoms held, in a cell of 1.15 nm² by 27.5 Å, with a dipole correction. Its k-mesh is 2×2 shifted for structures and 3×3 shifted for energies, which are extrapolated from a Gaussian smearing of 0.2 eV. Each energy had a search for lower electronic states. rev-vdW-DF2's also tested for a magnet, and the other methods have spin only where it found one. Wavenumbers are with the slab held still, so by the reduced mass the stretch of a bond to one of its atoms is too low, by up to about half where that atom is much the lighter. Reactants and products are each at their lowest found, and apart, from runs that aren't among those timed here. Atoms count as bonded within 1.22 times the sum of their covalent radii plus 0.1 Å, and hollows of different stacking aren't told apart.", "search": "The learned potential PET-MAD began 18 scans and 40 guesses with the bonds half made, and refined the lowest, which it also tried at 24 other places. Another learned potential climbed from 32 copies of the lowest tops. A second search began from a low pose of SiICH2CHCH2* that DFT had relaxed. DFT tried 3 of the lowest paths, and a lower one may exist. Moves between sites and conformers are taken to be faster than the step. One calculator jumped between all these structures, which is the likely cause of any warning on its trajectory's energy.", "known_errors": ["Against 15 barriers of small molecules on Ru, Rh, Ir and NiAl, derived from measurements (three are those of functionals that match molecular beams, one of them RPBE), the mean absolute error was 0.41 eV (46% of the mean size) in rev-vdW-DF2, 0.50 (55%) in r²SCAN+rVV10, 0.35 (39%) in optB88-vdW and 0.16 (18%) in RPBE. On average rev-vdW-DF2 put the 7 from the gas 0.56 eV (77%) too low, the 5 splittings on the surface 0.29 eV (31%) too low and the 3 recombinations 0.28 eV (22%) too high. In rev-vdW-DF2, 29 differences between them of over 0.2 eV (0.87 on average) were 58% off, and 86% had the right sign. So rev-vdW-DF2 missed our pass mark (0.2 eV and 25%, with differences under 50% off and 85% right in sign). RPBE met it. Trends between faces are barely tested. No measured case had a halogen, a precursor or a large ligand, or was on Mo or a silicide.", "A random 162 steps were searched again on PET-MAD alone, about three times as hard and from another seed. In rev-vdW-DF2 its top was over 0.1 eV lower (about 14% of a typical barrier) in 24, and that much higher in 11. Only 10 of the lower ones were converged saddles that lead to the products, and those were at most 0.5 eV lower.", "As a test of the program alone, VASP made r²SCAN+rVV10 single points on the same structures for 1099 steps of smaller fragments without spin. Its barriers differed from our DFT code's by a mean 0.004 eV (0.6% of their mean size), and by at most 0.03."], "outcome": "On the lowest proposed path DFT found no saddle, and its start relaxed straight to the products. The top is no stationary point: DFT relaxed it with its reacting coordinates held where PET-MAD's path was highest, and with springs on any other bond within the adsorbate that was about to part.", "reaction_energy_eV": {"rev-vdW-DF2": 0.33, "r²SCAN+rVV10": 0.44, "optB88-vdW": 0.31, "RPBE": 0.3, "range": "0.14 eV, 41% of their mean size (0.13 eV without RPBE)", "signs": "agree"}, "in_rev-vdW-DF2": {"apart": {"SiICH2CHCH2*": "C to 1 Si (×2); Si to 1 Ni and 2 Si", "CH2CHCH2*": "C to 1 Si (×3)", "SiI*": "Si to 1 Ni and 2 Si; I to 1 Si"}, "along_the_path": {"top": {"eV_against_the_top_on_the_structures_mesh": 0.0, "parting_C6–Si9_Å": 2.54, "bonded": "C to 1 Si; Si to 1 Ni and 2 Si"}, "after": {"eV_against_the_top_on_the_structures_mesh": -0.05, "parting_C6–Si9_Å": 2.99, "bonded": "C to 1 Si; Si to 1 Ni and 2 Si"}}, "at_the_top": {"bonds_to_the_slab_Å": {"C1–Si(s)": [1.97], "Si9–Si(s)": [2.39, 2.4], "Si9–Ni(s)": [2.42]}, "own_bonds_Å": {"C1–C4": 1.47, "C4–C6": 1.36, "Si9–I10": 2.56}, "bader_charge_e": -0.51, "bader_charges_e": {"C1": -0.56, "C4": -0.01, "C6": -0.13, "Si9": 0.41, "I10": -0.39}, "work_function_eV": {"clean": 4.74, "with_it": 4.46}, "d_band_centre_of_the_bonded_atoms_when_clean_eV": -2.67, "largest_move_of_a_slab_atom_Å": 0.16, "structure_Å": "C1 0.00 0.00 2.02; H2 -0.56 -0.91 2.29; H3 -0.63 0.89 2.19; C4 1.29 0.11 2.71; H5 1.78 1.09 2.67; C6 1.97 -0.92 3.28; H7 1.50 -1.90 3.42; H8 2.89 -0.73 3.84; Si9 3.42 -1.93 1.46; I10 5.09 -2.96 3.11; Si(s) 0.14 -0.05 0.06; Ni(s) 4.04 -2.31 -0.86; Si(s) 3.98 -0.06 0.07; Si(s) 2.06 -3.35 0.09"}}, "notes": ["Another path has a saddle in rev-vdW-DF2, at +0.47 eV from this top."], "run_times": ["a search for a fragment's poses with the learned potential PET-MAD (118 atoms): 823 s on 16 vCPUs (Intel Xeon).", "a search for a step's saddles with the learned potential PET-MAD, 2 runs (118 atoms): 1,571 to 1,732 s each on 16 vCPUs (Intel Xeon).", "rev-vdW-DF2 search for a saddle and its ends in our DFT code, with the learned potential PET-MAD choosing the steps, 3 runs (118 atoms): 467 to 1,836 s each on 16 vCPUs (AMD EPYC, Intel Xeon).", "rev-vdW-DF2 relaxation of a slab in our DFT code (108 atoms): 33 s on 16 vCPUs (AMD EPYC).", "rev-vdW-DF2 single point on a slab in our DFT code, with a search for lower electronic states, 3 runs (108 to 118 atoms): 26 to 1,572 s each on 16 vCPUs (AMD EPYC, Intel Xeon).", "r²SCAN+rVV10 single point on a slab in our DFT code, with a search for lower electronic states, 2 runs (108 to 118 atoms): 128 to 820 s each on 16 vCPUs (AMD EPYC, Intel Xeon).", "optB88-vdW single point on a slab in our DFT code, with a search for lower electronic states, 2 runs (108 to 118 atoms): 47 to 91 s each on 16 vCPUs (AMD EPYC, Intel Xeon).", "RPBE single point on a slab in our DFT code, with a search for lower electronic states, 2 runs (108 to 118 atoms): 45 to 164 s each on 16 vCPUs (AMD EPYC, Intel Xeon).", "searches for saddles and their ends with a learned potential, and not DFT (118 atoms): 32 s on one shared H100.", "rev-vdW-DF2 force constants of an adsorbate by finite differences in our DFT code, 2 runs (118 atoms): 1,168 to 1,602 s each on 16 vCPUs (Intel Xeon)."]}